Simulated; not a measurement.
{"formula": "V5MoCr6", "space_group": "Cmmm", "property": "plasma frequency and Fermi velocity", "method": {"name": "r²SCAN", "program": "The DFT code and BoltzTraP2 26.3.1", "known_error": "In our tests on 28 metals, its plasma frequencies missed the measured ones by 13% in the median and were mostly too high, most of all in the magnets Fe and FeSn, at 1.7 and 2.6 times the measured."}, "notes": ["BoltzTraP2 interpolated the bands from 4232 irreducible k-points. The sums over the Fermi surface are at 300 K, without spin–orbit coupling. The plasma frequency is Drude's, unscreened. All electrons are taken to have one mean free path λ, which isn't calculated. Correlations that make electrons heavier are left out.", "These are the figures of the magnetic order that is given, and can change much with that order.", "The remaining notes are on the crystal's structure and ground state.", "r²SCAN puts the magnetic metals Cr, Fe and Co too low in energy beside many of their compounds, so one that has been made can seem unstable, most of all where that element is among its competing phases.", "r²SCAN can give a metal moments that are too large, or that the real one lacks, and can choose the wrong order."], "structure": {"cell": {"a": 4.181, "b": 12.54, "c": 5.915}, "sites": [["V", "2a", 0, 0, 0], ["V", "4i", 0, 0.3331, 0], ["V", "4j", 0, 0.3301, 0.5], ["Mo", "2d", 0, 0, 0.5], ["Cr", "4l", 0, 0.5, 0.2487], ["Cr", "8n", 0, 0.1671, 0.2485]], "relaxed_in": "r²SCAN", "starting_structure": "a calculated one from the Alexandria database"}, "values": {"plasma_frequency_eV": 5.28, "rms_fermi_velocity_1e5_m_per_s": 4.02, "resistivity_times_mean_free_path_1e-16_ohm_m2": 7.98, "lowest_plasma_frequency_eV": 4.89, "highest_plasma_frequency_eV": 5.87, "resistivity_times_mean_free_path_along_best_axis_1e-16_ohm_m2": 6.49, "resistivity_times_mean_free_path_along_worst_axis_1e-16_ohm_m2": 9.23, "spin_polarisation_of_current_percent": -20}, "ground_state": {"method": "r²SCAN", "program": "dft", "energy_above_hull_meV_per_atom": 66, "magnetic_order": "ferrimagnetic"}, "notes_on_the_results": {"notes": ["The plasma frequency is 5.87 eV along c, 5.01 along a and 4.89 along b, with a root mean square of 5.28.", "The resistivity times λ is 6.49 × 10⁻¹⁶ Ω m² along c, 8.82 along a and 9.23 along b, with a harmonic mean of 7.98.", "The mean plasma frequency is 3.35 eV for the majority spin and 4.08 eV for the minority spin, which add in squares. In these sums the two spins have 0.15 and 0.70 states per eV and atom, with root-mean-square velocities of 6.05 and 3.43 × 10⁵ m/s. With one relaxation time, the current's spin polarisation is 20%, in favour of the minority spin."]}, "run_times": {"this_property": ["r²SCAN single point with band energies, 19 runs (12 atoms, 560 k-points, spin-polarised): from 18 s (bands at 99 k-points) to 1.9 min (bands at 526 k-points) on 16 vCPUs, summing to 12 min.", "BoltzTraP2, band interpolation and Boltzmann transport, 4 runs (12 atoms, 21 bands): from 8 s (99 irreducible k-points) to 23 s (1,576 irreducible k-points) on 4 vCPUs (AMD EPYC), summing to 54 s.", "BoltzTraP2, band interpolation and Boltzmann transport (12 atoms, 21 bands, 4,232 irreducible k-points): 88 s on 32 vCPUs (AMD EPYC).", "Together these used 4.2 vCPU-hours."]}}